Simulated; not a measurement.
{"formula": "HfZrO4", "space_group": "P-1", "property": "a dopant's or impurity's charge states, levels and formation energy", "of": {"defect": "Ti on Hf's site"}, "series": ["Guests on Hf's site in HfZrO4 (P-1)", "Ti on Hf's site in different crystals"], "results": {"r²SCAN": {"method": {"name": "r²SCAN supercell at one k-point, searched from several starting structures in PBEsol, corrected for its size, and set against HSE06's band edges, with the energies of the states that are stable or nearly so from a larger supercell of 144 atoms", "program": "VASP 6.6.1 for the supercells and the alignment of the band edges, and our DFT code for the host's permittivities, gap in HSE06 and competing phases, with our own scripts for the search, the relaxations and the size correction", "known_error": "As it's run here, against 45 measured levels of 3d metals on a site (19 in Si or Ge), this method was 0.21 eV off on average, or 17% of the gap (101% at worst), and mostly too high, where guessing mid-gap is 24% off. Any that it didn't find in the gap (8) count as at its edge. That missed our pass mark, since it often mistook the change from one guest to another. As it's run here, 30 levels of 3d metals were 0.19 eV from measured ones on average, or 22% of their mean depth, and mostly too high. Any that it didn't find in the gap (1) count as at its edge. The tests of the method as it's run here weren't blind: the calculation, and our rules for which values count, were refined after results on those cases had been seen, though nothing was fitted to them. With earlier builds and no larger supercell, a blind test passed our mark on 28 levels of Ti to Cu, nearly all in tetrahedral semiconductors, whose depths were 0.18 eV from measured ones on average (21% of the mean depth), though both in gaps of over 3.5 eV were 0.8 eV too high. Formation energies were checked only for 8 interstitial 3d metals in Si, and were 0.43 eV (16%) from measured ones on average, and mostly too low.", "formation_energies": "They are VASP's, all lowered by 0.34 eV, which is our DFT code's difference from it on single points at a charge of 0, each with its own elements. That is because VASP's PAW files here are lighter. The codes' difference can change with the guest's valence and bonds, so at another charge most of that shift may not apply."}, "values": {"host_band_gap_in_HSE06_eV": 5.38, "stable_charges": [2, 0, -1, -2], "transition_levels": [{"charges": "+2/0", "above_valence_band_eV": 0.6, "below_conduction_band_eV": 4.77}, {"charges": "0/-1", "above_valence_band_eV": 3.99, "below_conduction_band_eV": 1.39}, {"charges": "-1/-2", "above_valence_band_eV": 4.93, "below_conduction_band_eV": 0.45}], "formation_energy_with_fermi_level_at_valence_band_top_eV": {"+2": -0.75, "0": 0.46, "-1": 4.45, "-2": 9.38}, "formation_energy_with_fermi_level_in_mid_gap_eV": 0.46, "growth_for_these_energies": {"favours_the_defect": "most", "chemical_potentials_from_elements_at_0_K_eV": {"Ti": -7.8, "Hf": -9.21}, "in_equilibrium_with": ["solid TiO₂ from the Materials Project", "solid HfO₂ from the Materials Project"]}, "unpaired_electrons": {"+2": 0, "0": 0, "-1": 1, "-2": 2}, "capture_of_a_carrier": {"charge_before": -1, "captures": "hole", "zero_phonon_line_eV": 3.99, "relaxation_energy_eV": 0.88, "mean_phonon_energy_meV": 73, "huang_rhys_factor": 11.9, "classical_barrier_to_nonradiative_capture_eV": 2.77, "emission_peak_if_radiative_eV": 3.12, "emission_width_at_300_K_eV": 0.63}, "further_charges_may_be_stable": true}, "bader_charges": {"method": "Bader's partition of r²SCAN's density in our DFT code, on VASP's structures and spins, in units of e. They are usually much smaller than formal charges.", "by_the_cell's_charge": {"+2": {"guest": 2.34, "atom_that_it_replaces": 2.73, "nearest_neighbours": [{"element": "O", "count": 7, "mean_charge": -1.13, "in_the_perfect_crystal": -1.36}]}, "0": {"guest": 2.35, "atom_that_it_replaces": 2.73, "nearest_neighbours": [{"element": "O", "count": 5, "mean_charge": -1.29, "in_the_perfect_crystal": -1.35}]}, "−1": {"guest": 2.05, "atom_that_it_replaces": 2.73, "nearest_neighbours": [{"element": "O", "count": 7, "mean_charge": -1.34, "in_the_perfect_crystal": -1.36}]}, "−2": {"guest": 1.76, "atom_that_it_replaces": 2.73, "nearest_neighbours": [{"element": "O", "count": 7, "mean_charge": -1.36, "in_the_perfect_crystal": -1.36}]}}}, "second_code": {"method": "Our DFT code repeated the stable states in r²SCAN as single points on VASP's structures and spins, with its own PAW files and its own energies of the elements. It then searched each for a lower electronic state, with the spin free and the atoms held. The structures, the band edges, any change in a larger supercell and any hydrogen-like estimate are taken from the first calculation, so those aren't checked.", "levels_above_valence_band": {"(+2/0)": {"VASP_eV": 0.6, "dft_eV": 0.65, "difference_as_percent_of_the_gap": 0.8}, "(0/−1)": {"VASP_eV": 3.99, "dft_eV": 4.01, "difference_as_percent_of_the_gap": 0.4}, "(−1/−2)": {"VASP_eV": 4.93, "dft_eV": 4.99, "difference_as_percent_of_the_gap": 1.1}}, "formation_energy_from_the_elements_in_mid_gap": {"dft_eV": 1.86, "difference_as_percent": -15.3}, "search_by_charge": {"+2": "It found no state more than 0.05 eV lower.", "0": "It found no state more than 0.05 eV lower.", "−1": "It found no state more than 0.05 eV lower.", "−2": "It found no state more than 0.05 eV lower."}}, "g0w0": {"method": "Our DFT code ran G₀W₀ from r²SCAN, without spin–orbit coupling, on the host's own cell, with a k-mesh of 3×3×3, and on the defect's closed shells, with the supercell's 72 sites and one k-point. A closed shell's quasiparticle gives the level with the atoms held, and our own code corrects that for the cell's size, taking its charge as a point. VASP's energy of the relaxation that follows is added where an electron leaves, and subtracted where one arrives. A level that takes several electrons at once is the mean of its steps. These levels weren't converged in the cell's size or checked against measurements, and a d or f level can depend strongly on the functional from which G₀W₀ starts.", "host's_gap_eV": 5.74, "levels": {"(0/−1)": {"r²SCAN's_level_as_percent_of_HSE06's_gap": 74, "G₀W₀'s_level_above_its_valence_band_eV": 3.94, "as_percent_of_its_gap": 69, "steps": [{"from_charge": 0, "to_charge": -1, "G₀W₀'s_level_with_the_atoms_held_eV": 4.77, "r²SCAN's_relaxation_energy_eV": 0.85, "change_in_a_larger_supercell_eV": 0.02}]}}}}, "HSE06": {"method": {"name": "HSE06 supercell at one k-point, with the atoms relaxed from where r²SCAN left them after a search in PBEsol, and corrected for its size, with r²SCAN's changes of energy in a larger supercell of 144 atoms", "program": "Our DFT code, after the semilocal runs in VASP 6.6.1, with our own scripts for the search, the relaxations and the size correction", "known_error": "As it's run here, against 45 measured levels of 3d metals on a site (19 in Si or Ge), this method was 0.18 eV off on average, or 16% of the gap (101% at worst), where guessing mid-gap is 24% off. Any that it didn't find in the gap (7) count as at its edge. That missed our pass mark, since it often mistook the change from one guest to another. As it's run here, 30 levels of 3d metals were 0.18 eV from measured ones on average, or 21% of their mean depth. Any that it didn't find in the gap (5) count as at its edge. The tests of the method as it's run here weren't blind: the calculation, and our rules for which values count, were refined after results on those cases had been seen, though nothing was fitted to them."}, "values": {"host_band_gap_eV": 5.45, "stable_charges": [2, 0, -1, -2], "transition_levels": [{"charges": "+2/0", "above_valence_band_eV": 0.79, "below_conduction_band_eV": 4.66}, {"charges": "0/-1", "above_valence_band_eV": 3.73, "below_conduction_band_eV": 1.72}, {"charges": "-1/-2", "above_valence_band_eV": 5.18, "below_conduction_band_eV": 0.26}], "capture_of_a_carrier": {"charge_before": -1, "captures": "hole", "zero_phonon_line_eV": 3.73, "relaxation_energy_eV": 0.99, "mean_phonon_energy_meV": 74, "huang_rhys_factor": 13.5, "classical_barrier_to_nonradiative_capture_eV": 1.88, "emission_peak_if_radiative_eV": 2.74, "emission_width_at_300_K_eV": 0.67}, "further_charges_may_be_stable": true}, "second_code": {"method": "For a random sample, VASP repeated this study in HSE06 with its own PAW files, from the same structures of r²SCAN's, which it relaxed. It shares the host's gap, the step from the supercell's k-point to the valence-band top, the permittivity and r²SCAN's changes in a larger supercell. It tried only the spins that r²SCAN had, and made no search for a lower state.", "levels_above_valence_band": {"(+2/0)": {"dft_eV": 0.79, "VASP_eV": 0.72, "difference_as_percent_of_the_gap": -1.2}, "(0/−1)": {"dft_eV": 3.73, "VASP_eV": 3.6, "difference_as_percent_of_the_gap": -2.4}, "(−1/−2)": {"dft_eV": 5.18, "VASP_eV": 5.11, "difference_as_percent_of_the_gap": -1.3}}, "formation_energy_from_the_elements_in_mid_gap": {"dft_eV": 1.83, "VASP_eV": 2.18, "difference_as_percent": 19.1}}}, "DD-RSH-CAM": {"method": {"name": "DD-RSH-CAM supercell at one k-point, with the atoms relaxed from where r²SCAN left them after a search in PBEsol, and corrected for its size, with r²SCAN's changes of energy in a larger supercell of 144 atoms", "program": "Our DFT code, after the semilocal runs in VASP 6.6.1, with our own scripts for the search, the relaxations and the size correction", "known_error": "As it's run here, against 42 measured levels of 3d metals on a site (19 in Si or Ge), this method was 0.23 eV off on average, or 19% of the gap (89% at worst), where guessing mid-gap is 24% off. Any that it didn't find in the gap (7) count as at its edge. That missed our pass mark, since it often mistook the change from one guest to another. It gave no value for 3 more. As it's run here, 27 levels of 3d metals were 0.44 eV from measured ones on average, or 51% of their mean depth. We count that as a miss. Any that it didn't find in the gap (7) count as at its edge. It gave no value for 3 more, which may be the harder ones. The tests of the method as it's run here weren't blind: the calculation, and our rules for which values count, were refined after results on those cases had been seen, though nothing was fitted to them."}, "values": {"host_band_gap_eV": 6.53, "stable_charges": [2, 0, -1, -2], "transition_levels": [{"charges": "+2/0", "above_valence_band_eV": 1.5, "below_conduction_band_eV": 5.03}, {"charges": "0/-1", "above_valence_band_eV": 4.12, "below_conduction_band_eV": 2.41}, {"charges": "-1/-2", "above_valence_band_eV": 5.89, "below_conduction_band_eV": 0.64}], "capture_of_a_carrier": {"charge_before": -1, "captures": "hole", "zero_phonon_line_eV": 4.12, "relaxation_energy_eV": 1.11, "mean_phonon_energy_meV": 75, "huang_rhys_factor": 14.9, "classical_barrier_to_nonradiative_capture_eV": 2.04, "emission_peak_if_radiative_eV": 3.01, "emission_width_at_300_K_eV": 0.72}, "further_charges_may_be_stable": true}, "second_code": {"method": "For a random sample, VASP repeated this study in DD-RSH-CAM with its own PAW files, from the same structures of r²SCAN's, which it relaxed. It shares the host's gap, the step from the supercell's k-point to the valence-band top, the permittivity and r²SCAN's changes in a larger supercell. It tried only the spins that r²SCAN had, and made no search for a lower state.", "levels_above_valence_band": {"(+2/0)": {"dft_eV": 1.5, "VASP_eV": 1.42, "difference_as_percent_of_the_gap": -1.2}, "(0/−1)": {"dft_eV": 4.12, "VASP_eV": 4.0, "difference_as_percent_of_the_gap": -1.8}, "(−1/−2)": {"dft_eV": 5.89, "VASP_eV": 5.74, "difference_as_percent_of_the_gap": -2.3}}}}}, "formation_energy_from_the_elements_in_mid_gap": {"about": "The guest comes from its element at 0 K, and any atom that it replaces returns to its own, so no compound limits their chemical potentials. The Fermi level is in the middle of HSE06's gap, and each method has its own lowest charge there. The elements have r²SCAN's structures and magnetic orders in each method, but for weak moments and moves worth under 0.05 eV, and any change that r²SCAN found in a larger supercell is added in each. Unless it's noted otherwise, the r²SCAN and rev-vdW-DF2 values are VASP's, shifted by our DFT code's difference from it on single points in r²SCAN. The HSE06 value comes from the same code and supercells as its levels, with no dispersion forces. The rev-vdW-DF2 value comes from single points in VASP on r²SCAN's structures and spins, at each charge within 0.5 eV of the lowest in r²SCAN. HSE06's and rev-vdW-DF2's formation energies haven't been checked against measurements. HSE06's value rests on elemental Hf and Ti, and a hybrid is poorly suited to a metal with partly filled d bands. The shift of VASP's values is 0.34 eV downwards.", "r²SCAN": {"program": "VASP, shifted towards our DFT code", "charge": 0, "energy_eV": 1.86}, "HSE06": {"program": "our DFT code", "charge": 0, "energy_eV": 1.83, "by_charge_with_fermi_level_at_valence_band_top_eV": {"+2": 0.25, "0": 1.83, "−1": 5.56, "−2": 10.74}}, "rev-vdW-DF2": {"program": "VASP, shifted towards our DFT code", "charge": 0, "energy_eV": 1.69}, "agreement": {"on_the_sign": "they agree", "spread_eV": 0.17, "spread_as_percent_of_the_mean_size": 9}}, "explaining_quantities": {"about": "These are for the first supercell, and the charges that came out stable, except those whose energy is only an estimate. Each functional relaxes from the last one's structure, and stops once it's predicted to gain under 8 meV more (16 in r²SCAN, after its first step), so distances may be a few hundredths of an Å off its own minimum, or still the last one's. One k-point can split bonds that should be equal, by as much as 6% for a soft centre in a narrow gap, and so a splitting of that size doesn't show a real distortion. A guest's move off its site may be false too. Orbitals are Kohn–Sham ones at the supercell's one k-point, which misses the band edges, and count from that functional's own valence-band top with no correction for the cell's charge, so they aren't transition levels. The nearest atoms needn't all be bonded.", "host_band_edges_on_r²SCAN's_structure_with_the_mean_potentials_aligned": {"r²SCAN": {"valence_band_top_eV": 0.0, "conduction_band_bottom_eV": 4.29}, "HSE06": {"valence_band_top_eV": -0.7, "conduction_band_bottom_eV": 4.68}}, "host_static_permittivity_in_r²SCAN_principal_values": [15.5, 19.6, 21.4], "r²SCAN": {"moments_and_shares": "within VASP's atomic spheres", "nearest_atoms_of_the_replaced_atom_Å": {"O": [2.04, 2.05, 2.13, 2.14, 2.15, 2.23, 2.25]}, "by_charge": {"+2": {"no_atom_moved_in_this_functional": true, "nearest_atoms_Å": {"O": [1.92, 1.93, 2.0, 2.01, 2.14, 2.17, 2.26]}, "guest_off_its_site_Å": 0.24, "largest_move_of_a_host_atom_Å": 0.93, "the_cell's_moment_μB": 0, "highest_filled_orbital": {"eV": -0.06, "percent_on_the_guest": 1}, "lowest_empty_orbital": {"eV": 3.24, "percent_on_the_guest": 65}}, "0": {"no_atom_moved_in_this_functional": true, "nearest_atoms_Å": {"O": [1.88, 1.93, 2.04, 2.1, 2.12, 2.31, 2.33]}, "guest_off_its_site_Å": 0.1, "largest_move_of_a_host_atom_Å": 0.1, "the_cell's_moment_μB": 0, "highest_filled_orbital": {"eV": -0.05, "percent_on_the_guest": 0}, "lowest_empty_orbital": {"eV": 3.3, "percent_on_the_guest": 86}}, "-1": {"nearest_atoms_Å": {"O": [2.02, 2.04, 2.06, 2.18, 2.19, 2.27, 2.33]}, "guest_off_its_site_Å": 0.06, "largest_move_of_a_host_atom_Å": 0.06, "the_cell's_moment_μB": 1, "moment_on_the_guest_μB": 0.86, "highest_filled_orbital": {"eV": 3.24, "percent_on_the_guest": 86}, "lowest_empty_orbital": {"eV": 3.97, "percent_on_the_guest": 80}}, "-2": {"nearest_atoms_Å": {"O": [2.09, 2.1, 2.15, 2.22, 2.23, 2.27, 2.34]}, "guest_off_its_site_Å": 0.04, "largest_move_of_a_host_atom_Å": 0.12, "the_cell's_moment_μB": 2, "moment_on_the_guest_μB": 1.39, "highest_filled_orbital": {"eV": 4.02, "percent_on_the_guest": 76}, "lowest_empty_orbital": {"eV": 4.52, "percent_on_the_guest": 1}}}}, "HSE06": {"moments_and_shares": "Hirshfeld's and Voronoi's, in our DFT code", "nearest_atoms_of_the_replaced_atom_Å": {"O": [2.05, 2.06, 2.14, 2.14, 2.16, 2.24, 2.25]}, "by_charge": {"+2": {"nearest_atoms_Å": {"O": [1.91, 1.98, 1.99, 2.13, 2.18, 2.23]}, "guest_off_its_site_Å": 0.25, "largest_move_of_a_host_atom_Å": 0.95, "the_cell's_moment_μB": 0, "highest_filled_orbital": {"eV": -0.05, "percent_on_the_guest": 0}, "lowest_empty_orbital": {"eV": 4.72, "percent_on_the_guest": 65}}, "0": {"nearest_atoms_Å": {"O": [1.87, 1.92, 2.01, 2.1, 2.11, 2.31, 2.33]}, "guest_off_its_site_Å": 0.1, "largest_move_of_a_host_atom_Å": 0.11, "the_cell's_moment_μB": 0, "highest_filled_orbital": {"eV": -0.04, "percent_on_the_guest": 0}, "lowest_empty_orbital": {"eV": 4.71, "percent_on_the_guest": 73}}, "-1": {"nearest_atoms_Å": {"O": [2.02, 2.05, 2.05, 2.19, 2.19, 2.27, 2.33]}, "guest_off_its_site_Å": 0.06, "largest_move_of_a_host_atom_Å": 0.06, "the_cell's_moment_μB": 1, "moment_on_the_guest_μB": 0.87, "highest_filled_orbital": {"eV": 2.73, "percent_on_the_guest": 78}, "lowest_empty_orbital": {"eV": 5.57, "percent_on_the_guest": 51}}, "-2": {"nearest_atoms_Å": {"O": [2.14, 2.14, 2.18, 2.25, 2.25, 2.29, 2.35]}, "guest_off_its_site_Å": 0.05, "largest_move_of_a_host_atom_Å": 0.14, "the_cell's_moment_μB": 2, "moment_on_the_guest_μB": 1.56, "highest_filled_orbital": {"eV": 4.27, "percent_on_the_guest": 72}, "lowest_empty_orbital": {"eV": 5.72, "percent_on_the_guest": 0}}}}, "DD-RSH-CAM": {"moments_and_shares": "Hirshfeld's and Voronoi's, in our DFT code", "nearest_atoms_of_the_replaced_atom_Å": {"O": [2.05, 2.06, 2.13, 2.14, 2.15, 2.26, 2.26]}, "by_charge": {"+2": {"nearest_atoms_Å": {"O": [1.98, 1.98, 2.11, 2.19, 2.24]}, "guest_off_its_site_Å": 0.26, "largest_move_of_a_host_atom_Å": 0.96, "the_cell's_moment_μB": 0, "highest_filled_orbital": {"eV": -0.05, "percent_on_the_guest": 0}, "lowest_empty_orbital": {"eV": 5.97, "percent_on_the_guest": 56}}, "0": {"nearest_atoms_Å": {"O": [1.86, 1.91, 2.0, 2.09, 2.09, 2.32, 2.35]}, "guest_off_its_site_Å": 0.11, "largest_move_of_a_host_atom_Å": 0.12, "the_cell's_moment_μB": 0, "highest_filled_orbital": {"eV": -0.05, "percent_on_the_guest": 0}, "lowest_empty_orbital": {"eV": 6.02, "percent_on_the_guest": 68}}, "-1": {"nearest_atoms_Å": {"O": [2.02, 2.05, 2.05, 2.18, 2.19, 2.29, 2.34]}, "guest_off_its_site_Å": 0.06, "largest_move_of_a_host_atom_Å": 0.05, "the_cell's_moment_μB": 1, "moment_on_the_guest_μB": 0.89, "highest_filled_orbital": {"eV": 2.12, "percent_on_the_guest": 77}, "lowest_empty_orbital": {"eV": 6.78, "percent_on_the_guest": 16}}, "-2": {"nearest_atoms_Å": {"O": [2.15, 2.16, 2.19, 2.26, 2.26, 2.31, 2.37]}, "guest_off_its_site_Å": 0.05, "largest_move_of_a_host_atom_Å": 0.15, "the_cell's_moment_μB": 2, "moment_on_the_guest_μB": 1.65, "highest_filled_orbital": {"eV": 4.21, "percent_on_the_guest": 77}, "lowest_empty_orbital": {"eV": 6.8, "percent_on_the_guest": 0}}}}}, "structure": {"host": {"relaxed_in": "r²SCAN", "relaxed_by": "our DFT code", "cell": {"a": 5.133, "b": 5.204, "c": 5.312, "alpha": 89.89, "beta": 80.57, "gamma": 89.85}, "sites": [["Hf", "2i", 0.2229, 0.4587, 0.2084], ["Zr", "2i", 0.2246, 0.0427, 0.7095], ["O", "2i", 0.0505, 0.7554, 0.9784], ["O", "2i", 0.052, 0.7403, 0.4782], ["O", "2i", 0.4289, 0.167, 0.3435], ["O", "2i", 0.4318, 0.3345, 0.8447]], "starting_structure": "an ordered model of a disordered alloy, made by putting other elements into a structure from the Materials Project or the Crystallography Open Database and relaxing it with the learned potential PET-OMat"}, "defect_in_r²SCAN": {"supercell_vectors_Å": [[-6.006, 5.199, -5.218], [-6.042, -5.209, -5.214], [-3.35, 0.023, 10.493]], "the_16_nearest_atoms_from_the_guest_by_charge_Å": {"+2": [["O", 1.69, 0.85, -0.29], ["O", -0.53, 1.24, 1.37], ["O", -0.96, 1.28, -1.2], ["O", 1.1, -1.67, -0.2], ["O", -1.43, -1.24, -1.0], ["O", -0.8, -1.22, 1.61], ["O", 1.08, -1.17, -1.6], ["Zr", -2.13, 2.41, 0.43], ["Hf", -2.59, 0.23, -2.2], ["Hf", 2.65, 0.23, -2.18], ["Hf", -1.64, 0.22, 3.07], ["O", -3.35, 0.95, -0.36], ["Zr", -2.08, -2.8, 0.43], ["O", 1.36, 1.6, -2.91], ["Zr", -0.42, -2.46, -2.6], ["O", 2.29, 1.72, 2.33]], "0": [["O", 1.05, -1.4, 0.69], ["O", 1.57, 1.09, -0.26], ["O", 0.65, -0.59, -1.84], ["O", -0.69, 1.43, 1.37], ["O", -1.61, -1.02, -0.92], ["O", -1.23, -1.02, 1.68], ["O", -1.18, 1.6, -1.22], ["Hf", 2.37, 0.46, -2.17], ["Zr", -0.53, -2.11, -2.58], ["Zr", 0.35, -2.11, 2.64], ["Zr", -2.3, -2.54, 0.45], ["Zr", -2.27, 2.6, 0.43], ["Hf", -2.73, 0.48, -2.15], ["Hf", -1.84, 0.46, 3.05], ["O", 1.22, 1.97, -2.89], ["O", -3.52, 1.14, -0.29]], "-1": [["O", 1.14, -1.47, 0.77], ["O", 1.7, 1.1, -0.25], ["O", 0.7, -0.62, -1.84], ["O", -0.65, 1.47, 1.47], ["O", -1.64, -1.1, -0.96], ["O", -1.13, 1.57, -1.18], ["O", -1.19, -1.04, 1.72], ["Hf", 2.43, 0.44, -2.11], ["Zr", -0.48, -2.13, -2.55], ["Zr", -2.21, 2.57, 0.48], ["Zr", -2.23, -2.55, 0.48], ["Zr", 0.42, -2.12, 2.66], ["Hf", -2.67, 0.44, -2.11], ["Hf", -1.78, 0.44, 3.09], ["O", -3.45, 1.1, -0.23], ["O", 1.27, 1.95, -2.86]], "-2": [["O", 1.2, -1.54, 0.73], ["O", 1.77, 1.09, -0.26], ["O", 0.78, -0.65, -1.89], ["O", -1.64, -1.1, -1.01], ["O", -0.6, 1.52, 1.52], ["O", -1.09, 1.59, -1.2], ["O", -1.19, -1.06, 1.72], ["Hf", 2.47, 0.43, -2.11], ["Zr", -0.42, -2.12, -2.56], ["Zr", -2.15, -2.53, 0.46], ["Zr", -2.14, 2.55, 0.47], ["Zr", 0.5, -2.1, 2.61], ["Hf", -2.61, 0.43, -2.14], ["Hf", -1.71, 0.44, 3.08], ["O", -3.4, 1.1, -0.25], ["O", 1.34, 1.95, -2.87]]}}}, "notes": {"on all the methods": ["Charges from +2 to −2 were calculated, in a supercell of 72 atoms whose images lie 9.5 Å apart. There, at one mean-value k-point, away from Γ, VASP relaxed 72 defect structures with PBEsol, and then, with r²SCAN, the best at each charge that the defect held. A relaxation stops, often at its first step in the second functional, once it is predicted to gain under 4 meV more in the first or 8 meV in the second (16 after its first step), and that gain is counted. One that runs out of steps may have up to 50 meV left. The size correction (after Kumagai and Oba) uses a static permittivity of 16 to 21 by axis. Of the structures in PBEsol, 24 began from random distortions, at charges of +2, 0, −1 and −2, and eight of these came to no usable end. Where PBEsol left other forms near the best there, the lowest few were relaxed in r²SCAN too. That stage found no clearly lower state that is counted. Since the first supercell's size can decide between close structures, one more of them, at a charge of +2, was relaxed in r²SCAN in a larger one too. No clearly lower state came of that.", "The search didn't go past a charge of +2, at which two O are bonded to each other. Such a state can often take a further hole, so a higher charge may be stable.", "An electron that might trap itself beside it wasn't sought.", "This Ti has no valence electron left to give once the defect's charge is 0, so at +2 the further holes are on the host's atoms.", "Only the nearest neighbours are listed, so longer bonds may be left out.", "Every value leaves out spin–orbit coupling, which in r²SCAN hardly changes the host's gap.", "The host was relaxed with its symmetry kept. On a coarser k-mesh that both codes took, VASP's gap with the supercell's PAW files differs from our DFT code's in HSE06 by −0.027 eV (−0.5%), and in DD-RSH-CAM by −0.047 eV (−0.7%). The conduction-band bottom is set by our DFT code's gap, so depths below it from VASP's cells would change by as much against VASP's own.", "DD-RSH-CAM's share of exact exchange comes from the electronic permittivity in r²SCAN, and wasn't made self-consistent. Fitted to the screening in the random-phase approximation on r²SCAN's bands, its inverse range is 1.49 Å⁻¹.", "The search can still miss a lower structure. In 91 settled defects of a random sample, twelve further random starting structures at each charge that they held lowered the least energy at some Fermi level by over 0.1 eV in 11, in r²SCAN's first supercell. The median of those falls was 0.4 eV (17% of the gap), and the largest 1.9 eV. Counting unstable charges too, 27 of 424 states fell by over 0.1 eV. This record's values include no such further random structures.", "To scale any error here, 0.1 eV is 1.9% of this crystal's gap in HSE06. The tests and other runs of ours that the methods' notes cite mostly used earlier builds of the programs."], "on r²SCAN": ["Aligned by the mean electrostatic potential, HSE06's valence-band top lies 0.70 eV below r²SCAN's, and its conduction-band bottom 0.39 eV above r²SCAN's, whose gap is 4.29 eV with the supercell's settings. Unless it is said below, a deep level stays put while those edges move, so its depth changes by that edge's shift.", "With r²SCAN, VASP also relaxed the states that are stable or nearly so in a larger supercell, of 144 atoms whose images lie 12.4 Å apart, and corrected them likewise. That changed their energies by +0.08 eV at +2, 0.00 eV at +1 with the hole trapped, 0.00 eV at 0, +0.02 eV at −1 and +0.02 eV at −2. The results include those changes, while the structures and the relaxation that follows a capture are the first cell's. Any other charge takes the change of the nearest one that was repeated without a trapped carrier. Counting from the valence-band top, the first cell alone gave (+2/0) at 0.64 eV; (0/−1) at 3.97 eV; (−1/−2) at 4.93 eV.", "The level (+2/0) takes more than one electron at once (negative U), and there the charge +1 lies 0.11 eV higher with its hole self-trapped (and its self-interaction taken out).", "At a charge of 0, it has 7 O at 1.88 to 2.33 Å, where Hf had 7 O at 2.04 to 2.25 Å. At a charge of −1, with one unpaired electron and 91% of the atoms' spin on one Ti, it has 7 O at 2.02 to 2.33 Å, where Hf had 7 O at 2.04 to 2.25 Å. At a charge of +2, it has 7 O at 1.92 to 2.26 Å, where Hf had 7 O at 2.04 to 2.25 Å, and one O atom has moved 0.9 Å off its site, and two O have formed a bond of 1.49 Å. At a charge of −2, with two unpaired electrons and 79% of the atoms' spin on one Ti, it has 7 O at 2.09 to 2.34 Å, where Hf had 7 O at 2.04 to 2.25 Å.", "At a charge of −1 the defect can capture a hole from the valence-band top, which frees 3.99 eV. The atoms then move, by 1.4 amu^½ Å in mass-weighted distance, and give 0.88 eV to phonons, so the emission peaks at 3.12 eV. Of that relaxation, 0.32 eV is the correction for the cell's size, mostly for the ions' polarisation beyond it. The motion and its forces are only those within the cell. By the forces that set off that motion, the phonons' mean energy is 73 meV, and so the Huang–Rhys factor is 12. That makes the band 0.60 eV wide at half its height in the cold, and 0.63 eV at 300 K. The two states' parabolas cross 2.8 eV up, which is the classical barrier to capture without light. Any error in HSE06's gap passes into these energies. Stiff modes rule the phonons' mean energy, so the Huang–Rhys factor is a lower bound. This isn't the light of a transition within Ti's own d or f shells, which wasn't calculated. The hole is taken from its band's edge, though by this method it first traps itself in this crystal, by 0.35 eV, which would lower the zero-phonon line by as much. In our tests of an earlier version of this method in GaN, emission peaks were 0.15 to 0.9 eV too low, or 4 to 26% of its gap.", "Where Ti has a partly filled d or f shell, its levels are less sure, since r²SCAN misplaces such a shell.", "With the Fermi level at the valence-band top, the formation energy is −0.04 eV at a charge of +1. By these runs that charge is never stable.", "O₂ is taken as no richer than at 1000 K and 1 bar, and all else is at 0 K. With the Fermi level less than 0.38 eV above the valence-band top, or less than 0.93 eV below the conduction-band bottom, its energy is below zero, so it would form until it had pushed the Fermi level back.", "The level (+2/0) lies inside r²SCAN's own valence band, and would leave the gap if it moved with that edge to HSE06's. By this method, but for the move of the valence-band top to HSE06's, the last hole at a charge of +2 is bound hardly more deeply, if at all, than one that traps itself in the perfect crystal, which gains 0.35 eV with its self-interaction avoided. So it may belong or pass to the host, and that charge may not be stable. HSE06 often makes so wide a gap too narrow, by a few tenths of an eV or, in the widest, by over 2 eV, so levels may lie further from one edge or both than is given, and one just inside the true gap may be missed. The edges' error also passes into the formation energies of charged states, and of those with a shallow or localised carrier.", "At a charge of +2, some of the holes are in a bond between the host's own O atoms. In r²SCAN the lowest such bond that we found in the perfect crystal, calculated likewise, has its own level (+2/0) 0.42 eV above the valence-band top. To move two of the defect's holes into one far away would cost 0.37 eV at +2.", "The chemical potentials rest on energies at 0 K in r²SCAN, by our DFT code, of the elements, the host and any competing phases, each relaxed within its symmetry and searched for lower magnetic states in small cells. Those phases were picked from lists of known and predicted crystals by earlier calculations and learned potentials' estimates, so one may have been missed. Unmeasured cells that seem to be only the host with a little of the guest weren't counted.", "The formation energy depends only on the difference between the two chemical potentials, and other pairs may give the same."], "on HSE06": ["Our DFT code then relaxed the perfect cell and five of the defect's structures in HSE06, on the same lattice. The perfect cell's atoms moved by up to 0.02 Å, which gained 0.10 eV, and the defect's structures were given the same moves beforehand. The valence-band top and the gap of 5.45 eV are HSE06's by our DFT code for the crystal's own cell, whose atoms were relaxed likewise, but on a k-mesh and with its symmetry kept. That widened the gap by 0.07 eV.", "At each structure's end our DFT code searched for a lower electronic state, with the net spin free. The atoms were held in that search, so it can miss a state that is lower only once they have moved. For the states that count it found none more than 0.03 eV lower.", "With r²SCAN, VASP also relaxed the states that are stable or nearly so in a larger supercell, of 144 atoms whose images lie 12.4 Å apart, and corrected them likewise. That changed their energies by +0.08 eV at +2, 0.00 eV at +1, 0.00 eV at 0, +0.02 eV at −1 and +0.02 eV at −2. HSE06 wasn't run in that cell, and its energies at those charges are given the same changes. Any other charge takes the change of the nearest one that was repeated without a trapped carrier. Where its own hole is spread and not trapped, that state takes the change of the one without it.", "As the Fermi level rises through the gap, the defect's charge goes from +2 to 0, then −1, then −2. (+2/0) lies 0.79 eV above the valence-band top and 4.66 eV below the conduction-band bottom. It takes more than one electron at once (negative U), and there the charge +1 lies 0.42 eV higher. (0/−1) lies 3.73 eV above the valence-band top and 1.72 eV below the conduction-band bottom. (−1/−2) lies 5.18 eV above the valence-band top and 0.26 eV below the conduction-band bottom.", "Counting from the valence-band top, the study from r²SCAN's energies, in HSE06's gap of 5.38 eV on r²SCAN's structure, has (+2/0) at 0.60 eV; (0/−1) at 3.99 eV; (−1/−2) at 4.93 eV.", "At a charge of 0, it has 7 O at 1.87 to 2.33 Å, where Hf had 7 O at 2.05 to 2.25 Å. At a charge of −1, with one unpaired electron and 87% of the atoms' spin on one Ti, it has 7 O at 2.02 to 2.33 Å, where Hf had 7 O at 2.05 to 2.25 Å. At a charge of +2, it has 7 O at 1.90 to 2.23 Å, where Hf had 7 O at 2.05 to 2.25 Å, and lies 0.3 Å off the site, and one O atom has moved 0.9 Å off its site, and two O have formed a bond of 1.44 Å. At a charge of −2, with two unpaired electrons and 78% of the atoms' spin on one Ti, it has 7 O at 2.14 to 2.35 Å, where Hf had 7 O at 2.05 to 2.25 Å.", "The defect's own relaxation in HSE06 gained 0.08 eV at +2, 0.03 eV at +1, 0.02 eV at 0, 0.01 eV at −1 and 0.04 eV at −2.", "At a charge of −1 the defect can capture a hole from the valence-band top, which frees 3.73 eV. The atoms then move, by 1.4 amu^½ Å in mass-weighted distance, and give 0.99 eV to phonons, so the emission peaks at 2.74 eV. Of that relaxation, 0.33 eV is the correction for the cell's size, mostly for the ions' polarisation beyond it. The motion and its forces are only those within the cell. By the forces that set off that motion, the phonons' mean energy is 74 meV, and so the Huang–Rhys factor is 14. That makes the band 0.64 eV wide at half its height in the cold, and 0.67 eV at 300 K. The two states' parabolas cross 1.9 eV up, which is the classical barrier to capture without light. Any error in HSE06's gap passes into these energies. Stiff modes rule the phonons' mean energy, so the Huang–Rhys factor is a lower bound. This isn't the light of a transition within Ti's own d or f shells, which wasn't calculated. This hybrid's light, as it's calculated here, wasn't checked against measurement.", "Where Ti has a partly filled d or f shell, its levels are less sure, since its starting structures and spins come from semilocal functionals, and a hybrid too can misplace such a shell. That near the conduction-band bottom, and at so high a charge, (−1/−2) may not lie in the gap at all, given the error of the correction for the cell's size.", "In the study in r²SCAN, but for the move of the valence-band top to HSE06's, the last hole at a charge of +2 is bound hardly more deeply, if at all, than one that traps itself in the perfect crystal, which gains 0.35 eV with its self-interaction avoided. So it may belong or pass to the host, and that charge may not be stable. HSE06 often makes so wide a gap too narrow, by a few tenths of an eV or, in the widest, by over 2 eV, so levels may lie further from one edge or both than is given, and one just inside the true gap may be missed.", "At a charge of +2, some of the holes are in a bond between the host's own O atoms. In HSE06 the lowest such bond that we found in the perfect crystal, calculated likewise, has its own level (+2/0) 0.58 eV above the valence-band top. To move two of the defect's holes into one far away would cost 0.41 eV at +2."], "on DD-RSH-CAM": ["Our DFT code then relaxed the perfect cell and five of the defect's structures in DD-RSH-CAM, on the same lattice. The perfect cell's atoms moved by up to 0.06 Å, which gained 0.20 eV, and the defect's structures were given the same moves beforehand. The valence-band top and the gap of 6.53 eV are DD-RSH-CAM's by our DFT code for the crystal's own cell, whose atoms were relaxed likewise, but on a k-mesh and with its symmetry kept. That widened the gap by 0.14 eV. DD-RSH-CAM's share of exact exchange falls from 100% at short range to 21% at long range, which is the inverse of the crystal's electronic permittivity, and is half way between at 0.3 Å. Where a band edge is made of d levels whose shell isn't full, DD-RSH-CAM's gap can be far too wide: by 1 to 3 eV in the monoxides from MnO to NiO (Liu et al., 2020, J. Phys.: Condens. Matter 32, 015502). In our tests it is 0.7 eV too wide in TiO₂, whose shell is empty, and in LiCoO₂, whose cobalt has no moment, it is 6.5 eV where HSE06 gives 4.2.", "At each structure's end our DFT code searched for a lower electronic state, with the net spin free. The atoms were held in that search, so it can miss a state that is lower only once they have moved. For the states that count it found none more than 0.03 eV lower.", "With r²SCAN, VASP also relaxed the states that are stable or nearly so in a larger supercell, of 144 atoms whose images lie 12.4 Å apart, and corrected them likewise. That changed their energies by +0.08 eV at +2, 0.00 eV at +1, 0.00 eV at 0, +0.02 eV at −1 and +0.02 eV at −2. DD-RSH-CAM wasn't run in that cell, and its energies at those charges are given the same changes. Any other charge takes the change of the nearest one that was repeated without a trapped carrier. Where its own hole is spread and not trapped, that state takes the change of the one without it.", "As the Fermi level rises through the gap, the defect's charge goes from +2 to 0, then −1, then −2. (+2/0) lies 1.50 eV above the valence-band top and 5.03 eV below the conduction-band bottom. It takes more than one electron at once (negative U), and there the charge +1 lies 0.25 eV higher. (0/−1) lies 4.12 eV above the valence-band top and 2.41 eV below the conduction-band bottom. (−1/−2) lies 5.89 eV above the valence-band top and 0.64 eV below the conduction-band bottom.", "Counting from the valence-band top, the study from r²SCAN's energies, in HSE06's gap of 5.4 eV, has (+2/0) at 0.60 eV; (0/−1) at 3.99 eV; (−1/−2) at 4.93 eV. That puts (+2/0) 4.77 eV, (0/−1) 1.39 eV and (−1/−2) 0.45 eV below HSE06's conduction-band bottom.", "At a charge of 0, it has 7 O at 1.86 to 2.35 Å, where Hf had 7 O at 2.05 to 2.26 Å. At a charge of −1, with one unpaired electron and 89% of the atoms' spin on one Ti, it has 7 O at 2.02 to 2.34 Å, where Hf had 7 O at 2.05 to 2.26 Å. At a charge of +2, it has 7 O at 1.90 to 2.24 Å, where Hf had 7 O at 2.05 to 2.26 Å, and lies 0.3 Å off the site, and one O atom has moved 1.0 Å off its site, and two O have formed a bond of 1.43 Å. At a charge of −2, with two unpaired electrons and 82% of the atoms' spin on one Ti, it has 7 O at 2.15 to 2.37 Å, where Hf had 7 O at 2.05 to 2.26 Å.", "The defect's own relaxation in DD-RSH-CAM gained 0.11 eV at +2, 0.08 eV at +1, 0.04 eV at 0, 0.01 eV at −1 and 0.08 eV at −2.", "At a charge of −1 the defect can capture a hole from the valence-band top, which frees 4.12 eV. The atoms then move, by 1.5 amu^½ Å in mass-weighted distance, and give 1.11 eV to phonons, so the emission peaks at 3.01 eV. Of that relaxation, 0.34 eV is the correction for the cell's size, mostly for the ions' polarisation beyond it. The motion and its forces are only those within the cell. By the forces that set off that motion, the phonons' mean energy is 75 meV, and so the Huang–Rhys factor is 15. That makes the band 0.68 eV wide at half its height in the cold, and 0.72 eV at 300 K. The two states' parabolas cross 2.0 eV up, which is the classical barrier to capture without light. Any error in DD-RSH-CAM's gap passes into these energies. Stiff modes rule the phonons' mean energy, so the Huang–Rhys factor is a lower bound. This isn't the light of a transition within Ti's own d or f shells, which wasn't calculated. This hybrid's light, as it's calculated here, wasn't checked against measurement.", "Where Ti has a partly filled d or f shell, its levels are less sure, since its starting structures and spins come from semilocal functionals, and a hybrid too can misplace such a shell.", "In the study in r²SCAN, but for the move of the valence-band top to HSE06's, the last hole at a charge of +2 is bound hardly more deeply, if at all, than one that traps itself in the perfect crystal, which gains 0.35 eV with its self-interaction avoided. So it may belong or pass to the host, and that charge may not be stable.", "At a charge of +2, some of the holes are in a bond between the host's own O atoms. In DD-RSH-CAM the lowest such bond that we found in the perfect crystal, calculated likewise, has its own level (+2/0) 1.29 eV above the valence-band top. To move two of the defect's holes into one far away would cost 0.41 eV at +2."]}, "run_times": ["HSE06 single point, with a search for lower states, in our DFT code, 2 runs (72 atoms): 202 to 518 s each on 8 vCPUs (AMD EPYC).", "HSE06 relaxation, with a search for lower states, in our DFT code, 6 runs (72 atoms): 307 to 4,603 s each on 8 vCPUs (AMD EPYC, Intel Xeon).", "HSE06 band edges of the host in our DFT code (12 atoms): 26 s on 16 vCPUs (AMD EPYC).", "HSE06 relaxation of the host's own cell in our DFT code (12 atoms): 180 s on 8 vCPUs (Intel Xeon).", "HSE06 band edges of the host in our DFT code (12 atoms): 40 s on 8 vCPUs (AMD EPYC).", "DD-RSH-CAM single point, with a search for lower states, in our DFT code, 2 runs (72 atoms): 738 to 811 s each on 8 vCPUs (AMD EPYC, Intel Xeon).", "DD-RSH-CAM relaxation, with a search for lower states, in our DFT code, 6 runs (72 atoms): 609 to 2,696 s each on 8 vCPUs (AMD EPYC, Intel Xeon).", "DD-RSH-CAM band edges of the host in our DFT code (12 atoms): 32 s on 16 vCPUs (AMD EPYC).", "DD-RSH-CAM relaxation of the host's own cell in our DFT code (12 atoms): 278 s on 8 vCPUs (Intel Xeon).", "DD-RSH-CAM band edges of the host in our DFT code (12 atoms): 132 s on 8 vCPUs (AMD EPYC).", "HSE06 single point of a reference in our DFT code, 2 runs (2 atoms): 37 to 61 s each on 8 vCPUs (AMD EPYC).", "r²SCAN single point, with a search for lower states, in our DFT code, 5 runs (72 atoms): 38 to 177 s each on 8 vCPUs (AMD EPYC, Intel Xeon).", "r²SCAN single point of a reference in our DFT code, 2 runs (2 atoms): 6 to 7 s each on 8 vCPUs (AMD EPYC).", "G₀W₀ of the host in our DFT code (12 atoms): 14 s on 16 vCPUs (AMD EPYC).", "G₀W₀ of a doped supercell in our DFT code (72 atoms): 171 s on 16 vCPUs (Intel Xeon)."]}